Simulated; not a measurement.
{"formula": "Mg2PtSi", "space_group": "P6_3/mmc", "property": "vacancy", "of": {"defect": "Si vacancy", "charge": 0}, "method": {"name": "r²SCAN supercell, relaxed in a fixed cell", "program": "dft", "known_error": "In 25 pure metals the vacancy's energy was 0.3 eV from the measured one on average and up to 1.1 eV off; no alloy or metallic compound was checked, and of magnetic compounds only two oxides, whose O vacancies were 0.3 and 0.9 eV too high."}, "notes": ["The values leave out spin–orbit coupling."], "values": {"formation_energy_with_its_atom_put_in_its_element_eV": null, "element_as": null, "change_of_net_moment_muB": null}, "structure": {"cell": {"a": 4.274, "c": 8.521}, "sites": [["Mg", "4f", "1/3", "2/3", 0.5848], ["Pt", "2c", "1/3", "2/3", 0.25], ["Si", "2b", 0, 0, 0.25]], "relaxed_in": "r²SCAN", "starting_structure": "a measured one from the Crystallography Open Database"}, "ground_state": {"method": "r²SCAN", "program": "dft", "energy_above_hull_meV_per_atom": 0, "magnetic_order": "none"}, "notes_on_the_results": {"notes": ["Its energy isn't settled. Of the 24 atoms over 5.1 Å away, it moves 1 by more than the 0.5 Å that is allowed. The largest such move is Mg's 0.50 Å, so the supercell may be too small for it, or the crystal unstable. In a supercell of 56 atoms that repeats every 9.5 Å, the calculation gave −0.52 eV for the vacancy, against Si (space group Fd-3m). A lone vacancy's energy in this crystal may be very different, so nothing here counts as a value. A learned potential (PET-OMat) gave DFT its first guess."]}, "run_times": {"this_property": ["The learned potential PET-OMat, relaxations of a supercell with a vacancy (55 atoms, 1 defect position): 29 s on 16 vCPUs (Intel Xeon).", "r²SCAN relaxation in a fixed cell, 4 runs (3×3×3 k-mesh): from 56 s (55 atoms, 4 steps) to 1.7 min (56 atoms, 6 steps) on 16 vCPUs (AMD EPYC), summing to 5.5 min.", "r²SCAN single point, 9 runs: from 24 s (8 atoms, 1,050 k-points) to 3.6 min (55 atoms, 150 k-points) on 16 vCPUs, summing to 18 min.", "r²SCAN single point (8 atoms, 189 k-points): 17 s on 4 vCPUs (AMD EPYC).", "Together these used 6.3 vCPU-hours.", "Its runs, timed or not, include those on the perfect crystal, but not any shared ones behind its element's energy."]}}